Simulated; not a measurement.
{"material": "an amorphous solid of 28.7% BaO, 27.9% Bi₂O₃, 43.3% SiO₂ by moles", "nominal_atomic_percent": {"Ba": 8.78, "Bi": 17.08, "O": 60.89, "Si": 13.24}, "how_its_cells_were_made": "The learned potential PET-MAD-S 1.6 cooled 6 melts of about 98 atoms (starting temperature 4200 to 4400 K) at 92 to 96 K/ps, with its pressure corrected to DFT's, to 45% of their starting temperature, and then to 300 K in a few ps. VASP, in r²SCAN+rVV10 without spin, then relaxed each glass's atoms and volume at 0 K. Springs kept the hot anions from pairing. So fast a quench leaves more disorder than a real glass has, and the composition may really crystallise or unmix.", "cells": 6, "density": {"method": "The volume that VASP's r²SCAN+rVV10 gave after the learned potential's quench.", "known_error": "It was 4% from the measured density (root mean square) in 45 oxide glasses and dense films.", "g_per_cm3": 6.04}, "thermal_conductivity": {"method": "Calculated by the harmonic theory of Allen and Feldman, in r²SCAN+rVV10 without spin, by our plane-wave PAW DFT code. That relaxed each cell's atoms again at its volume, to 0.003 eV/Å, and found its force constants by perturbation theory, at 500 eV and Γ. They were interpolated to 4×4×4 wavevectors, with the long-ranged forces of the Born charges. A mode's diffusivity sums its couplings to the others by the heat flux, and we gave that sum's delta function a Gaussian's standard deviation of 0.9 to 1 meV, which is four spacings of the lower half of the modes. The modes have Bose–Einstein statistics, and the structure is frozen at every temperature. Anharmonicity, the long free paths of sound waves, any electrons' heat and a film's interfaces are left out.", "known_error": "It usually reads low, and it failed its check on films. For about 55 bulk oxide glasses at room temperature, it gave a median 0.8 of the measured value, and 0.65 to 1.1 for eight in ten. About a quarter of those were measured as diffusivities, which we multiplied by our own heat capacities. For 19 oxide and nitride films the median was 0.8 too, but that range was 0.5 to 1.6, and it predicted the changes between one laboratory's films no better than assuming none. In–Zn and In–Ga–Zn oxides read 0.45 to 0.75, and no oxide of Hf or Zr could be checked. Other temperatures are nearly unchecked, and the cold values can be much lower still, as Si₃N₄'s was at 100 K.", "numerical_tests": "In tests on three to fourteen oxide cells each, other k-points, a higher cutoff or HSE06 moved the value at 300 K by under 2%. Twice the atoms moved Al₂O₃'s by 2%, and SiO₂'s by −1 ± 8%. VASP's force constants, with our own sum, agreed within 3% in two cells.", "cautions": ["Some of these results are doubtful; see the notes after them."], "at_300_k_w_per_m_k": 0.445, "its_standard_error_over_the_cells": 0.01, "by_cell_at_300_k_w_per_m_k": {"1": 0.431, "2": 0.408, "3": 0.442, "4": 0.434, "5": 0.473, "6": 0.48}, "thermal_diffusivity_at_300_k_mm2_per_s": 0.239, "by_temperature_w_per_m_k": {"100 K": 0.28, "150 K": 0.348, "200 K": 0.392, "250 K": 0.422, "300 K": 0.445, "400 K": 0.473, "500 K": 0.491, "600 K": 0.501}, "notes_on_the_results": {"cautions": ["In cells 3, 4 and 6, some interpolated modes away from Γ are imaginary, and are left out."]}}, "minimum_thermal_conductivity": {"method": "Cahill and Pohl's formula, for comparison, with the speeds of sound from Voigt's averages of VASP's r²SCAN+rVV10 elastic constants. For those a learned potential proposed how the ions follow a strain.", "known_error": "For about 75 oxides and nitrides, the value at 300 K was a median 1.0 times the measured one, and 0.7 to 1.6 for eight in ten. Such cells' Young's moduli average about a fifth under the measured ones, so the speeds are probably a tenth low.", "longitudinal_and_transverse_speeds_km_per_s": [3.35, 1.76], "at_300_k_w_per_m_k": 0.56, "at_high_temperature_w_per_m_k": 0.58}, "thermodynamics": {"method": "Our harmonic sums over the same r²SCAN+rVV10 modes of our DFT code, at constant volume.", "known_error": "They weren't checked against measurements. They leave out anharmonicity, expansion, the glass transition and the configurational entropy.", "heat_capacity_j_per_g_k": {"100 K": 0.161, "150 K": 0.214, "200 K": 0.254, "250 K": 0.284, "300 K": 0.307, "400 K": 0.339, "500 K": 0.359, "600 K": 0.372}, "vibrational_entropy_at_300_k_j_per_k_and_mole_of_atoms": 24.5, "zero_point_energy_mev_per_atom": 68.1}, "vibrations": {"method": "Our sums over the same harmonic r²SCAN+rVV10 modes and Allen–Feldman diffusivities of our DFT code, with the cells pooled. A participation ratio is 1 where all atoms share a mode's energy equally.", "known_error": "They weren't checked against measurements. In four cells of various glasses, VASP's wavenumbers agreed within about 5 cm⁻¹ (root mean square). So small a cell describes the lowest band poorly, and overstates a localised mode's participation ratio.", "columns": ["per cent of the modes", "their mean diffusivity in mm²/s", "per cent of the conductivity at 300 K", "their mean participation ratio at Γ", "per cent of the infrared intensity at Γ, by the Born charges of every cell"], "by_wavenumber_per_cm": {"0 to 100": [19.7, 0.355, 38.4, 0.22, 1.9], "100 to 200": [19.3, 0.229, 23.6, 0.35, 11.4], "200 to 300": [12.5, 0.236, 14.6, 0.29, 9.8], "300 to 400": [11.2, 0.206, 10.2, 0.25, 8.2], "400 to 500": [10.5, 0.163, 6.5, 0.26, 11.7], "500 to 600": [7.6, 0.151, 3.8, 0.2, 8.0], "600 to 700": [2.9, 0.052, 0.4, 0.07, 3.3], "700 to 800": [1.4, 0.021, 0.1, 0.07, 2.1], "800 to 900": [5.8, 0.083, 0.7, 0.1, 18.7], "900 to 1000": [6.5, 0.149, 1.2, 0.12, 17.8], "1000 to 1100": [2.5, 0.143, 0.4, 0.08, 7.1]}}, "dielectric_response": {"method": "Perturbation theory in r²SCAN+rVV10 by our DFT code, on a shifted 2×2×2 mesh, with the ions' part from the harmonic modes at Γ. One soft mode can dominate that part in a cell, so these are medians over every cell.", "known_error": "These weren't themselves checked against measurements. In 356 oxide cells both constants were a median 2% above those of a method in VASP, whose static constant erred by about 25% against measured oxides. That one was 1.6 to 1.8 times too high for five of nine films with much La or Zr, and only 0.4 to 0.6 of the four highest measured constants, those of Nb₂O₅, SrTa₂O₆, LaLuO₃ and a bismuth borate.", "electronic_dielectric_constant": 3.7, "static_dielectric_constant": 16.4, "mean_born_charges_e": {"Ba": 2.78, "Bi": 3.67, "O": -2.14, "Si": 3.28}}, "run_times": ["r²SCAN+rVV10 relaxation, perturbation theory with a field and Allen–Feldman sums in our DFT code, 6 runs (95 to 102 atoms): 479 to 741 s each on 16 vCPUs (AMD EPYC)."]}